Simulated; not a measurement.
{"formula": "Rb3Tl3AgCl8", "space_group": "C2/m", "property": "magnetic ordering temperature, exchange couplings and magnons", "method": {"name": "r²SCAN+rVV10 fit to collinear orders' energies, with a classical Monte Carlo", "program": "The DFT code and UppASD 6.0.2", "known_error": "Our tests had too few crystals with such spins to give its error."}, "notes": ["The couplings are from the energies of collinear orders, with the relaxed crystal held. 10 runs were made, in cells of up to 30 atoms. The k-meshes have 24 points.", "The Curie–Weiss temperature is much rougher than an ordering temperature, and can have the wrong sign where couplings compete.", "A coupling's neighbours are the number of such pairs that an atom of its first site has, on average.", "With the same couplings, quantum spins S would have mean-field and Curie–Weiss temperatures (S + 1)/S times as large as these classical ones.", "The values leave out spin–orbit coupling.", "The remaining notes are on the crystal's structure and ground state.", "Without a U, the gap in r²SCAN+rVV10 of a compound with moments on an open d shell can be several times too narrow.", "r²SCAN+rVV10 can choose the wrong magnetic order, or give one to a crystal that really has none."], "caution": "Some of these results are doubtful; see the notes after them.", "values": {"neel_temperature_K": 2.6, "mean_field_temperature_K": 3.9, "curie_weiss_temperature_K": -4.2, "model_keeps_the_order": true, "magnon_bandwidth_meV": 2.6, "mean_spins_with_what_they_induce_μB": {"Ag": 1.0}, "chief_couplings": [{"pair": "Ag–Ag", "distance_Å": 8.95, "neighbours": 4, "spins": "opposed", "J_meV": -0.25}, {"pair": "Ag–Ag", "distance_Å": 9.0, "neighbours": 2, "spins": "parallel", "J_meV": 0.06}, {"pair": "Ag–Ag", "distance_Å": 9.04, "neighbours": 2, "spins": "parallel", "J_meV": -0.08}, {"pair": "Ag–Ag", "distance_Å": 9.04, "neighbours": 4, "spins": "opposed", "J_meV": -0.01}]}, "structure": {"cell": {"a": 15.444, "b": 9.037, "c": 8.997, "beta": 124.72}, "sites": [["Rb", "2a", 0, 0, 0], ["Rb", "4f", 0.25, 0.25, 0.5], ["Tl", "2d", 0, 0.5, 0.5], ["Tl", "4e", 0.25, 0.25, 0], ["Ag", "2b", 0, 0.5, 0], ["Cl", "4i", 0.251, 0, 0.2481], ["Cl", "4i", 0.3065, 0, 0.8087], ["Cl", "8j", 0.0021, 0.2864, 0.7836]], "relaxed_in": "r²SCAN+rVV10", "starting_structure": "a calculated one from the Alexandria database"}, "ground_state": {"method": "r²SCAN+rVV10", "program": "dft", "energy_above_hull_meV_per_atom": 99, "magnetic_order": "antiferromagnetic"}, "notes_on_the_results": {"notes": ["They are fitted to E = −Σ J e·e over pairs of unit vectors, so a positive J favours parallel spins. There are 4 couplings, out to 9.0 Å, which take in those of longer bonds. The fit misses the energies by 0.00 meV per spin, where those energies span 1.1 meV per spin. Divalent silver is like divalent copper, for which KCuF₃ came out over four times too warm, and it has hardly been tested here.", "All of one atom's couplings add up to: Ag +1.02 meV. In such a sum each counts as positive where it favours this order. In the model, parallel spins lie 1.1 meV per spin above this order, with the structure held.", "In the model this order is stable against every small turn, so no spiral, canting or other order lies lower.", "The order's stiffness depends on distant couplings, which stand in for all longer ones, so the Monte Carlo's figure is rough.", "The magnons are from linear spin-wave theory without anisotropy, and long waves travel at 2.5 km/s in the fastest direction and 0.90 in the slowest. But the long waves depend too much on distant couplings for that to be given as a value.", "The remaining notes are on the crystal's structure and ground state.", "The spins lie 8.9 Å or more apart and hardly couple, so they would be paramagnetic at all but the lowest temperatures.", "The ground state's band edges weren't searched for again with spin–orbit coupling, so its gap with that may be too wide."]}, "run_times": {"this_property": ["r²SCAN+rVV10 single point, 10 runs (30 atoms, 24 k-points, spin-polarised): 22 to 60 s each on 16 vCPUs (Intel Xeon), summing to 5.2 min.", "UppASD, classical Heisenberg Monte Carlo temperature scan with the model's ground state and spin waves (2 spins and 12 couplings per cell, supercells of some thousands of spins): 22 s on 16 vCPUs (AMD EPYC).", "Together these used 90 vCPU-minutes."]}}